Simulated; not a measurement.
{"material": "amorphous SiO₂/largely crystalline HfO₂ with an oxide layer of Tm", "family": "dipole layers between amorphous silica and largely crystalline hafnia", "design": {"dopant": "Tm", "codopant": null, "share": 50}, "added_cations_1e14_per_cm2": {"Tm": 7.26}, "method": "Learned potentials made this structure. NEP89 quenched the two films, and PET-MAD relaxed them, and then, with every mass set to 25 u, melted the middle of the stack at 5000 K, held it at 3200 K for 4.5 ps, cooled it to 1400 K in 9 ps and then to 100 K, and relaxed it. r²SCAN in our DFT code at 500 eV (PAW, Γ point, dipole correction) then relaxed it for up to 12 steps, towards 0.12 eV/Å. Atoms tagged 0 stayed where the potentials put them, and those tagged 2 moved as one body. The undoped stacks' and crystalline oxides' values were calculated beforehand in our DFT code, with the same PAW files. A threshold shift is the vacuum step of a blank, which is the same stack with a layer of HfO₂, less this stack's. The learned potential is poor for open 4f shells, so it melted Lu in place of Tm, and only the DFT relaxation tells the two apart. There Tm is trivalent, with its 4f electrons held in the core, so their levels are left out of the gap.", "check_against_measurements": "This method missed its check: for six elements, differences between mean shifts were 0.32 V off, where 0.25 was allowed and predicting no change gives 0.44. That supports a large change's direction, and not its size. The other quantities are unchecked. No measured shift was compared for Tm.", "limits": "There is no silicon channel, gate metal or fixed charge, and the layer was put at the interface by hand. The potentials have no explicit long-range electrostatics. PET-MAD's energies favour large dipoles more than r²SCAN's do, so it probably exaggerates differences between layers. The slab's free faces can set its gap. The melt's height is fixed by an assumed volume for each oxide, which the added thickness mostly repeats.", "note": "This is one small glass. Its step scatters from glass to glass by 0.6 to 1.2 V, depending on the layer, so only the mean of many is a prediction. A state's shares are as our DFT code divides it among the atoms, and another division would give other shares.", "caution": "Some of these results are doubtful; see the notes after them.", "zero_of_the_shifts": "The blank only adds HfO₂ to HfO₂, which should shift nothing, yet its vacuum step lies 0.26 ± 0.05 V from that of the stack with no layer, for an unknown cause. So the zero of these shifts is unsure by about that much, and those from the blank were mostly more negative than the measured ones.", "threshold_shift_of_all_cells_V": {"mean": -0.266, "standard_error": 0.083, "cells": 126, "mean_from_the_stack_with_no_layer": -0.01}, "r2SCAN": {"vacuum_step_hafnia_less_silica_eV": -1.297, "slab_gap_eV": 4.354, "highest_filled_state_shares": {"O": 0.95, "Si": 0.02, "Hf": 0.0, "Tm": 0.03}, "lowest_empty_state_shares": {"O": 0.45, "Si": 0.0, "Hf": 0.44, "Tm": 0.11}, "threshold_shift_V": -0.525, "largest_force_left_eV_per_angstrom": 0.079, "dopants": {"Tm": {"effective_coordination_number": 5.2, "oxygen_bond_angstrom": 2.224, "share_of_its_oxygens_on_Si": 0.59, "share_of_its_oxygens_on_Hf": 0.48}}, "Si_O_Si_bridges": 40, "oxygens_on_one_Si": 16, "O_O_bonds": 0}, "structure_from_the_learned_potentials": {"cell_angstrom": [10.5, 10.5, 29.0], "elements": "O O Si O O O O O O Si Si Si Si O O Si O Si O O O Si Si O O Si O O Si O O O O Si O Si Si O O Si O O O O O O O O Si O O O Si O O O O Si Si Si Si O Si Si O O O O O Si O O Hf O O Hf O Hf Hf O O O Hf Hf O O Hf O Hf O Hf O O O Hf O Hf O O O O O Hf O O O O O O O O O O O O O O O O Hf O O Hf Hf O O O Hf O O Hf Hf O O O Hf O O Hf Hf O Hf Hf Hf Tm Tm O O O O O O O Tm O O O Tm Tm Tm Tm O O Tm", "tags": "11001001010010001110111011101010100111100110100101100101011000010011101021212121212121112222221211111221222211121111211111121122221122221221212211111111111111111111", "positions_angstrom": [[0.847, 0.776, 12.283], [6.118, 5.774, 10.879], [0.344, 5.976, 6.149], [9.718, 9.804, 5.338], [8.652, 4.297, 14.172], [4.152, 6.838, 7.836], [7.251, 0.693, 5.222], [4.922, 3.976, 12.336], [0.529, 8.757, 7.456], [8.3, 9.219, 10.536], [0.458, 9.596, 8.828], [3.5, 6.407, 6.409], [4.669, 5.26, 11.342], [6.832, 5.11, 6.699], [0.654, 3.058, 7.88], [5.507, 4.121, 6.567], [7.127, 10.075, 9.71], [0.905, 6.519, 15.965], [7.96, 5.601, 9.085], [6.113, 8.684, 7.841], [4.598, 2.188, 10.519], [4.161, 3.18, 9.264], [7.689, 6.037, 10.608], [4.323, 5.068, 5.952], [1.041, 8.665, 12.382], [1.662, 9.947, 11.6], [4.062, 6.417, 12.306], [5.189, 3.599, 8.075], [1.393, 2.013, 8.792], [5.562, 2.706, 5.695], [7.231, 2.594, 15.802], [8.28, 10.356, 7.425], [8.475, 10.023, 11.893], [6.818, 10.139, 8.108], [4.544, 0.043, 5.305], [4.284, 2.452, 12.107], [1.419, 8.414, 13.94], [4.934, 5.6, 18.097], [1.565, 9.536, 10.026], [5.759, 1.071, 5.859], [3.595, 9.379, 7.456], [5.82, 7.518, 15.297], [2.976, 2.302, 8.553], [9.48, 6.137, 7.078], [2.66, 2.608, 12.477], [8.721, 3.647, 7.429], [3.735, 7.748, 5.447], [4.475, 8.445, 9.856], [0.486, 8.895, 5.822], [1.142, 2.459, 10.309], [8.543, 5.038, 11.601], [1.92, 6.02, 6.626], [4.563, 8.34, 8.26], [9.597, 9.176, 9.573], [1.916, 9.595, 5.377], [3.831, 4.594, 10.088], [0.292, 7.362, 5.252], [6.887, 8.518, 14.586], [8.88, 3.796, 12.618], [8.717, 0.44, 5.954], [3.476, 9.358, 5.828], [0.119, 4.393, 5.67], [10.071, 3.192, 6.664], [1.137, 2.341, 11.885], [9.642, 1.796, 5.952], [0.574, 0.648, 8.452], [5.214, 1.661, 13.17], [3.189, 10.247, 11.939], [7.779, 2.595, 12.607], [8.234, 5.179, 7.566], [7.929, 7.627, 10.793], [5.866, 0.78, 7.455], [6.615, 5.864, 22.252], [10.066, 0.372, 20.102], [4.866, 6.977, 21.961], [6.564, 6.923, 18.501], [6.614, 4.491, 23.724], [4.879, 4.14, 19.564], [1.368, 3.2, 23.352], [2.824, 8.316, 19.512], [3.117, 4.491, 23.722], [6.642, 0.291, 20.076], [8.367, 8.45, 23.348], [9.57, 3.49, 15.825], [1.369, 9.706, 21.765], [10.156, 3.039, 19.913], [8.378, 4.19, 19.615], [1.419, 2.986, 17.986], [3.115, 5.864, 22.249], [3.116, 9.741, 23.724], [10.116, 0.617, 22.248], [10.116, 4.494, 23.724], [3.116, 2.05, 23.778], [6.616, 7.3, 23.776], [1.313, 9.574, 19.726], [1.368, 4.455, 21.768], [9.904, 6.747, 18.377], [8.201, 5.648, 18.179], [3.12, 3.032, 19.884], [8.262, 8.188, 17.899], [0.986, 3.318, 15.088], [8.364, 4.455, 21.769], [8.367, 3.2, 23.351], [10.184, 8.353, 19.601], [10.116, 2.052, 23.776], [3.115, 7.3, 23.774], [4.866, 1.729, 21.961], [10.116, 7.303, 23.776], [4.882, 8.098, 18.136], [2.55, 6.193, 16.276], [3.26, 5.585, 20.079], [8.365, 9.705, 21.764], [8.486, 0.381, 18.015], [10.064, 1.414, 16.136], [4.513, 4.48, 14.97], [3.143, 0.307, 20.088], [8.366, 6.98, 21.96], [9.991, 5.582, 20.11], [6.575, 5.583, 20.116], [3.145, 1.562, 18.318], [6.66, 8.308, 19.925], [4.466, 3.066, 17.761], [10.197, 1.63, 18.372], [6.616, 0.614, 22.251], [1.335, 0.319, 18.147], [0.382, 7.802, 16.856], [10.116, 9.743, 23.717], [1.367, 8.45, 23.348], [4.866, 9.702, 21.767], [1.368, 1.732, 21.961], [8.305, 9.575, 19.602], [1.378, 4.203, 19.682], [4.867, 4.453, 21.766], [6.617, 2.05, 23.777], [6.617, 9.741, 23.723], [4.867, 8.448, 23.35], [1.354, 5.88, 18.494], [8.366, 1.731, 21.96], [3.116, 0.615, 22.252], [3.252, 6.736, 18.391], [1.366, 6.98, 21.959], [4.933, 9.591, 19.593], [10.115, 5.866, 22.252], [4.867, 3.199, 23.35], [6.284, 3.486, 14.223], [1.317, 1.163, 14.974], [8.919, 3.172, 17.773], [4.88, 0.447, 18.105], [0.894, 6.922, 14.401], [2.913, 1.591, 16.189], [0.68, 9.577, 14.83], [6.662, 3.088, 19.38], [3.039, 8.35, 14.035], [7.14, 0.505, 13.106], [10.427, 3.264, 12.432], [7.269, 10.101, 15.108], [8.384, 7.942, 14.786], [2.915, 3.728, 16.145], [4.112, 6.574, 14.614], [4.427, 8.575, 11.906], [9.234, 9.366, 16.07], [10.337, 5.377, 16.416], [6.176, 8.94, 13.118], [6.654, 1.75, 17.673]]}, "structure_after_r2SCAN": {"cell_angstrom": [10.5, 10.5, 29.0], "elements": "O O Si O O O O O O Si Si Si Si O O Si O Si O O O Si Si O O Si O O Si O O O O Si O Si Si O O Si O O O O O O O O Si O O O Si O O O O Si Si Si Si O Si Si O O O O O Si O O Hf O O Hf O Hf Hf O O O Hf Hf O O Hf O Hf O Hf O O O Hf O Hf O O O O O Hf O O O O O O O O O O O O O O O O Hf O O Hf Hf O O O Hf O O Hf Hf O O O Hf O O Hf Hf O Hf Hf Hf Tm Tm O O O O O O O Tm O O O Tm Tm Tm Tm O O Tm", "tags": "11001001010010001110111011101010100111100110100101100101011000010011101021212121212121112222221211111221222211121111211111121122221122221221212211111111111111111111", "positions_angstrom": [[0.81, 0.64, 12.18], [6.056, 5.795, 10.765], [0.344, 5.976, 6.149], [9.718, 9.804, 5.338], [8.624, 3.988, 13.997], [4.152, 6.838, 7.836], [7.251, 0.693, 5.222], [5.005, 3.831, 12.113], [0.529, 8.757, 7.456], [8.29, 9.224, 10.568], [0.458, 9.596, 8.828], [3.5, 6.407, 6.409], [4.651, 5.129, 11.162], [6.832, 5.11, 6.699], [0.654, 3.058, 7.88], [5.507, 4.121, 6.567], [7.147, 10.074, 9.708], [0.827, 5.898, 15.561], [7.969, 5.614, 9.068], [6.113, 8.684, 7.841], [4.499, 2.028, 10.379], [4.118, 3.065, 9.152], [7.65, 6.046, 10.572], [4.323, 5.068, 5.952], [1.018, 8.403, 12.131], [1.632, 9.789, 11.52], [3.944, 6.196, 12.142], [5.189, 3.599, 8.075], [1.437, 1.979, 8.713], [5.562, 2.706, 5.695], [7.292, 1.866, 15.117], [8.28, 10.356, 7.425], [8.446, 9.98, 11.959], [6.818, 10.139, 8.108], [4.544, 0.043, 5.305], [4.284, 2.324, 11.969], [1.327, 7.904, 13.652], [4.852, 4.822, 17.668], [1.649, 9.508, 9.934], [5.759, 1.071, 5.859], [3.595, 9.379, 7.456], [5.75, 7.025, 14.938], [2.995, 2.228, 8.323], [9.48, 6.137, 7.078], [2.691, 2.496, 12.441], [8.721, 3.647, 7.429], [3.735, 7.748, 5.447], [4.444, 8.45, 9.848], [0.486, 8.895, 5.822], [1.374, 2.347, 10.262], [8.464, 5.013, 11.557], [1.92, 6.02, 6.626], [4.563, 8.34, 8.26], [9.631, 9.209, 9.644], [1.916, 9.595, 5.377], [3.751, 4.463, 9.978], [0.292, 7.362, 5.252], [6.722, 8.22, 14.433], [8.837, 3.651, 12.387], [8.717, 0.44, 5.954], [3.476, 9.358, 5.828], [0.119, 4.393, 5.67], [10.071, 3.192, 6.664], [1.165, 2.233, 11.825], [9.642, 1.796, 5.952], [0.574, 0.648, 8.452], [5.219, 1.532, 13.014], [3.093, 10.081, 12.075], [7.732, 2.474, 12.273], [8.234, 5.179, 7.566], [7.914, 7.623, 10.782], [5.866, 0.78, 7.455], [6.539, 5.014, 21.803], [10.016, -0.425, 19.667], [4.79, 6.128, 21.512], [6.484, 6.141, 18.082], [6.538, 3.641, 23.275], [4.836, 3.309, 19.087], [1.292, 2.351, 22.903], [2.751, 7.528, 19.11], [3.041, 3.642, 23.274], [6.563, -0.537, 19.641], [8.29, 7.601, 22.899], [9.542, 2.819, 15.437], [1.293, 8.856, 21.316], [10.075, 2.248, 19.477], [8.262, 3.381, 19.149], [1.334, 2.247, 17.525], [3.039, 5.014, 21.801], [3.04, 8.891, 23.275], [10.04, -0.232, 21.799], [10.04, 3.644, 23.276], [3.04, 1.201, 23.33], [6.54, 6.45, 23.328], [1.235, 8.794, 19.271], [1.292, 3.605, 21.319], [9.816, 5.961, 17.96], [8.104, 4.865, 17.708], [3.059, 2.218, 19.408], [8.181, 7.422, 17.51], [0.918, 2.619, 14.678], [8.288, 3.606, 21.32], [8.29, 2.35, 22.903], [10.112, 7.565, 19.182], [10.04, 1.202, 23.327], [3.039, 6.45, 23.326], [4.79, 0.879, 21.513], [10.04, 6.453, 23.327], [4.798, 7.316, 17.711], [2.439, 5.549, 15.9], [3.188, 4.754, 19.648], [8.288, 8.855, 21.315], [8.451, -0.372, 17.634], [9.965, 0.703, 15.722], [4.493, 4.041, 14.719], [3.064, -0.494, 19.632], [8.29, 6.13, 21.512], [9.885, 4.775, 19.653], [6.509, 4.735, 19.664], [3.093, 0.781, 17.842], [6.574, 7.486, 19.519], [4.4, 2.305, 17.274], [10.144, 0.884, 17.95], [6.54, -0.235, 21.803], [1.261, -0.442, 17.686], [0.308, 7.13, 16.504], [10.039, 8.894, 23.269], [1.291, 7.601, 22.899], [4.79, 8.852, 21.318], [1.292, 0.882, 21.512], [8.226, 8.771, 19.193], [1.311, 3.412, 19.236], [4.791, 3.603, 21.317], [6.541, 1.2, 23.329], [6.541, 8.892, 23.274], [4.791, 7.598, 22.902], [1.277, 5.112, 18.106], [8.29, 0.881, 21.512], [3.04, -0.235, 21.803], [3.166, 5.954, 18.011], [1.29, 6.13, 21.511], [4.847, 8.803, 19.151], [10.039, 5.016, 21.803], [4.791, 2.35, 22.901], [6.362, 3.349, 13.94], [1.271, 0.477, 14.57], [8.845, 2.421, 17.317], [4.813, -0.334, 17.663], [0.841, 6.363, 14.0], [2.897, 0.898, 15.749], [0.533, 8.952, 14.592], [6.594, 2.246, 18.821], [2.927, 7.937, 13.874], [7.102, 0.393, 13.262], [10.397, 3.181, 12.162], [6.982, 9.649, 15.3], [8.243, 7.696, 14.372], [2.916, 3.039, 15.723], [3.993, 6.105, 14.366], [4.343, 8.396, 11.898], [9.202, 8.796, 15.837], [10.3, 4.722, 16.014], [6.066, 8.888, 13.062], [6.622, 0.833, 17.017]]}, "notes_on_the_results": {"known_limit": "Where our DFT code holds a lanthanide's 4f shell in the core, it uses pslibrary's PAW files with an added f projector. That projector was set by agreement with VASP, so a repeat in VASP isn't wholly independent. "}, "run_times": ["melt and quench of 2 cells with the learned potential PET-MAD, 64 runs (164 atoms): 2,026 to 4,630 s each on 4 vCPUs (AMD EPYC, Intel Xeon).", "r²SCAN relaxation in our DFT code, 127 runs (164 atoms): 117 to 1,345 s each on 16 vCPUs (AMD EPYC, Intel Xeon).", "HSE06 single point in our DFT code, 4 runs (164 atoms): 503 to 930 s each on 16 vCPUs (AMD EPYC, Intel Xeon)."]}